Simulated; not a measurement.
{"step": "CH2NCC* → CH2* + CCN*", "face": "NiSi(111)", "about": "Part of a network of reactions for the thermal atomic layer deposition of NiSi on itself. The slab was cut from the crystal at rev-vdW-DF2's lattice (a = 5.156, b = 3.364, c = 5.600 Å), and is 8.2 Å thick, with its lowest 57% of atoms held and Ni and Si outermost. In rev-vdW-DF2 it had the lowest surface energy, by only 1 to 3%, of 39 endings of 9 low-index faces that aren't polar, each in its smallest cell, at chemical potentials midway between those of the film's equilibria with its two neighbouring solids. In rev-vdW-DF2's tests of this slab with Cl, CO and an adatom, a finer k-mesh than the energies' moved an energy of adsorption by up to 0.01 eV (0.8%), a wider cell (where the site was the same) by 0.009 eV (0.7%), and more held layers by 0.03 eV (2.3%), where the percentages are of those energies' mean size.", "method": "Plane-wave PAW DFT in our DFT code. rev-vdW-DF2 made the structures and vibrations, from starts that learned potentials proposed, and r²SCAN+rVV10, optB88-vdW and RPBE are single points on those structures. optB88-vdW is close kin to rev-vdW-DF2, so their agreement shows little, and RPBE has no dispersion, so it binds large fragments too weakly. A star marks what is adsorbed. Each fragment is alone in its cell on a clean face, where a film that grows is crowded and rough. Energies are electronic, with no zero-point energy unless they say so. The slab is Ni42Si48, with its lowest 51 atoms held, in a cell of 1.16 nm² by 25 Å, with a dipole correction. Its k-mesh is 2×2 shifted for structures and 3×3 shifted for energies, which are extrapolated from a Gaussian smearing of 0.2 eV. Each energy had a search for lower electronic states. rev-vdW-DF2's also tested for a magnet, and the other methods have spin only where it found one. Wavenumbers are with the slab held still, so by the reduced mass the stretch of a bond to one of its atoms is too low, by up to about half where that atom is much the lighter. Reactants and products are each at their lowest found, and apart, from runs that aren't among those timed here. Atoms count as bonded within 1.22 times the sum of their covalent radii plus 0.1 Å, and hollows of different stacking aren't told apart.", "search": "The learned potential PET-MAD began 18 scans and 40 guesses with the bonds half made, and refined the lowest, which it also tried at 24 other places. Another learned potential climbed from 32 copies of the lowest tops. DFT tried 3 of the lowest paths, and a lower one may exist. Moves between sites and conformers are taken to be faster than the step. One calculator jumped between all these structures, which is the likely cause of any warning on its trajectory's energy.", "known_errors": ["Against 15 barriers of small molecules on Ru, Rh, Ir and NiAl, derived from measurements (three are those of functionals that match molecular beams, one of them RPBE), the mean absolute error was 0.41 eV (46% of the mean size) in rev-vdW-DF2, 0.50 (55%) in r²SCAN+rVV10, 0.35 (39%) in optB88-vdW and 0.16 (18%) in RPBE. On average rev-vdW-DF2 put the 7 from the gas 0.56 eV (77%) too low, the 5 splittings on the surface 0.29 eV (31%) too low and the 3 recombinations 0.28 eV (22%) too high. In rev-vdW-DF2, 29 differences between them of over 0.2 eV (0.87 on average) were 58% off, and 86% had the right sign. So rev-vdW-DF2 missed our pass mark (0.2 eV and 25%, with differences under 50% off and 85% right in sign). RPBE met it. Trends between faces are barely tested. No measured case had a halogen, a precursor or a large ligand, or was on Mo or a silicide.", "A random 162 steps were searched again on PET-MAD alone, about three times as hard and from another seed. In rev-vdW-DF2 its top was over 0.1 eV lower (about 14% of a typical barrier) in 24, and that much higher in 11. Only 10 of the lower ones were converged saddles that lead to the products, and those were at most 0.5 eV lower.", "As a test of the program alone, VASP made r²SCAN+rVV10 single points on the same structures for 1099 steps of smaller fragments without spin. Its barriers differed from our DFT code's by a mean 0.004 eV (0.6% of their mean size), and by at most 0.03."], "outcome": "The top is a saddle that was converged on DFT's forces, with a negative curvature along its mode. DFT relaxations from its two sides gave the structures before and after it. Those could stop at 0.05 eV/Å, so either may be a shelf and no true minimum.", "top_above_the_reactants_eV": {"rev-vdW-DF2": 1.32, "r²SCAN+rVV10": 1.5, "optB88-vdW": 1.2, "RPBE": 0.89, "range": "0.61 eV, 50% of their mean size (0.30 eV without RPBE)"}, "reaction_energy_eV": {"rev-vdW-DF2": -0.79, "r²SCAN+rVV10": -0.97, "optB88-vdW": -0.83, "RPBE": -0.81, "range": "0.18 eV, 21% of their mean size (0.18 eV without RPBE)", "signs": "agree"}, "rates": {"about": "By transition-state theory, at kT/h over the highest in free energy of the top and the two sides, with no tunnelling, diffusion or count of equivalent paths. Where two fragments meet, a constant is per site, and is to be multiplied by both coverages. The adsorbate's atoms vibrate harmonically on a rigid slab, with imaginary modes and those under 50 cm⁻¹ raised to that, which understates the entropy of what is loosely bound.", "°C": [200, 300, 400], "forward": {"rev-vdW-DF2_zero_point_change_to_the_top_eV": -0.11, "rev-vdW-DF2_prefactor_over_the_top_at_300_°C_per_s": "1.3e+14", "log10_rate_constant_per_s": {"rev-vdW-DF2": [1.0, 3.4, 5.2], "r²SCAN+rVV10": [-0.8, 1.9, 3.8], "optB88-vdW": [2.4, 4.6, 6.1], "RPBE": [5.6, 7.3, 8.4], "range": [6.4, 5.4, 4.6], "range_without_RPBE": [3.2, 2.7, 2.3]}}, "backward": {"rev-vdW-DF2_zero_point_change_to_the_top_eV": -0.05, "rev-vdW-DF2_prefactor_over_the_top_at_300_°C_per_s": "1.2e+14", "log10_rate_constant_per_s": {"rev-vdW-DF2": [-8.0, -4.0, -1.2], "r²SCAN+rVV10": [-11.8, -7.2, -3.9], "optB88-vdW": [-7.1, -3.3, -0.6], "RPBE": [-3.7, -0.5, 1.8], "range": [8.1, 6.7, 5.7], "range_without_RPBE": [4.7, 3.9, 3.3]}}}, "in_rev-vdW-DF2": {"apart": {"CH2NCC*": "C to 1 Ni and 2 Si; C to 1 Si; N to 1 Si; C to 1 Ni", "CH2*": "C to 2 Si", "CCN*": "C to 1 Ni and 2 Si; C to 1 Ni and 1 Si; N to 1 Ni and 1 Si"}, "along_the_path": {"before": {"eV_against_the_top_on_the_structures_mesh": -0.83, "parting_N3–C4_Å": 1.48, "bonded": "C to 1 Ni and 2 Si; C to 1 Si"}, "top": {"eV_against_the_top_on_the_structures_mesh": 0.0, "parting_N3–C4_Å": 2.16, "bonded": "C to 1 Ni and 2 Si; C to 1 Si"}, "after": {"eV_against_the_top_on_the_structures_mesh": -0.66, "parting_N3–C4_Å": 3.75, "bonded": "C to 1 Ni and 2 Si; C to 1 Ni and 1 Si"}}, "at_the_top": {"bonds_to_the_slab_Å": {"C1–Si(s)": [1.92, 1.97], "C1–Ni(s)": [1.98], "C4–Si(s)": [1.83]}, "own_bonds_Å": {"C1–C2": 1.37, "C2–N3": 1.19, "C4–H5": 1.09, "C4–H6": 1.09}, "bader_charge_e": -2.12, "bader_charges_e": {"C1": -1.24, "C2": 0.76, "N3": -1.08, "C4": -0.72, "H5": 0.08, "H6": 0.07}, "work_function_eV": {"clean": 4.92, "with_it": 5.18}, "d_band_centre_of_the_bonded_atoms_when_clean_eV": -2.02, "largest_move_of_a_slab_atom_Å": 0.24, "wavenumbers_cm-1": "365i 105 133 177 298 326 412 529 592 605 627 738 847 1160 1327 1984 3037 3133", "structure_Å": "C1 0.00 0.00 0.52; C2 0.61 0.00 1.75; N3 1.37 -0.14 2.66; C4 2.83 -1.47 1.77; H5 3.63 -1.25 2.49; H6 2.16 -2.27 2.09; Si(s) 0.14 1.58 -0.57; Si(s) -0.17 -1.79 -0.29; Ni(s) -1.84 0.04 -0.20; Si(s) 3.07 -1.03 0.01"}}, "run_times": ["a search for a fragment's poses with the learned potential PET-MAD (96 atoms): 1,192 s on 16 vCPUs (Intel Xeon).", "a search for a step's saddles with the learned potential PET-MAD (96 atoms): 541 s on 16 vCPUs (AMD EPYC).", "rev-vdW-DF2 search for a saddle and its ends in our DFT code, with the learned potential PET-MAD choosing the steps, 2 runs (96 atoms): 400 to 565 s each on 16 vCPUs (AMD EPYC).", "rev-vdW-DF2 relaxation of a slab in our DFT code (90 atoms): 40 s on 16 vCPUs (AMD EPYC).", "rev-vdW-DF2 single point on a slab in our DFT code, with a search for lower electronic states, 3 runs (90 to 96 atoms): 27 to 276 s each on 16 vCPUs (AMD EPYC).", "r²SCAN+rVV10 single point on a slab in our DFT code, with a search for lower electronic states, 2 runs (90 to 96 atoms): 126 to 241 s each on 16 vCPUs (AMD EPYC).", "optB88-vdW single point on a slab in our DFT code, with a search for lower electronic states, 2 runs (90 to 96 atoms): 44 to 90 s each on 16 vCPUs (AMD EPYC, Intel Xeon).", "RPBE single point on a slab in our DFT code, with a search for lower electronic states, 2 runs (90 to 96 atoms): 29 to 56 s each on 16 vCPUs (AMD EPYC, Intel Xeon).", "searches for saddles and their ends with a learned potential, and not DFT (96 atoms): 20 s on one shared H100.", "rev-vdW-DF2 force constants of an adsorbate by finite differences in our DFT code (96 atoms): 555 s on 16 vCPUs (AMD EPYC)."]}